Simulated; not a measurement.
{"formula": "Cs2Pd3(P2O7)2", "space_group": "Cmc2_1", "property": "electric field gradients and quadrupole couplings", "method": {"name": "r²SCAN", "program": "dft", "known_error": "In our tests on 74 crystals, 83 quadrupole couplings of various elements lay typically 10% from the measured ones, and within 25% four times in five, though small ones can be far off."}, "notes": ["The gradients are for atoms at rest. Vzz is the tensor's principal value of largest size. A coupling is the size of eQVzz/h, for the isotope's tabulated quadrupole moment Q (Stone, IAEA, INDC(NDS)-0833, 2021). A site's number counts its element's sites in the structure's order.", "The remaining notes are on the crystal's structure and ground state.", "In our tests on compounds of Rh, Ir, Pd, Pt or Au with oxygen or a halogen, the gap in r²SCAN was typically 30 to 50% narrower than HSE06's, which may itself be too wide."], "caution": "Some of these results are doubtful; see the notes after them.", "values": {"sites": {"Cs1": {"Vzz_1e21_V_per_m2": 3.56, "asymmetry": 0.45, "isotope": "133Cs", "quadrupole_coupling_size_MHz": 0.295, "highest_NQR_line_MHz": 0.062}, "Cs2": {"Vzz_1e21_V_per_m2": 2.98, "asymmetry": 0.26, "isotope": "133Cs", "quadrupole_coupling_size_MHz": 0.247, "highest_NQR_line_MHz": 0.053}, "Pd1": {"Vzz_1e21_V_per_m2": null}, "Pd2": {"Vzz_1e21_V_per_m2": null}, "Pd3": {"Vzz_1e21_V_per_m2": null}, "P1": {"Vzz_1e21_V_per_m2": 5.52, "asymmetry": 0.1}, "P2": {"Vzz_1e21_V_per_m2": 5.45, "asymmetry": 0.06}, "O1": {"Vzz_1e21_V_per_m2": 11.8, "asymmetry": 0.72, "Vzz_axis": "along a", "isotope": "17O", "quadrupole_coupling_size_MHz": 7.29, "highest_NQR_line_MHz": 2.02}, "O2": {"Vzz_1e21_V_per_m2": 12.0, "asymmetry": 0.72, "Vzz_axis": "along a", "isotope": "17O", "quadrupole_coupling_size_MHz": 7.4, "highest_NQR_line_MHz": 2.05}, "O3": {"Vzz_1e21_V_per_m2": 9.75, "asymmetry": 0.67, "Vzz_axis": "at 21° to its shortest bond (to P)", "isotope": "17O", "quadrupole_coupling_size_MHz": 6.04, "highest_NQR_line_MHz": 1.69}, "O4": {"Vzz_1e21_V_per_m2": 9.81, "asymmetry": 0.64, "Vzz_axis": "at 19° to its shortest bond (to P)", "isotope": "17O", "quadrupole_coupling_size_MHz": 6.08, "highest_NQR_line_MHz": 1.71}, "O5": {"Vzz_1e21_V_per_m2": 9.28, "asymmetry": 0.92, "Vzz_axis": "at 30° to its shortest bond (to P)", "isotope": "17O", "quadrupole_coupling_size_MHz": 5.75, "highest_NQR_line_MHz": 1.54}, "O6": {"Vzz_1e21_V_per_m2": 9.23, "asymmetry": 0.9, "Vzz_axis": "at 27° to its shortest bond (to P)", "isotope": "17O", "quadrupole_coupling_size_MHz": 5.72, "highest_NQR_line_MHz": 1.54}, "O7": {"Vzz_1e21_V_per_m2": 10.2, "asymmetry": 0.66, "Vzz_axis": "at 24° to its shortest bond (to P)", "isotope": "17O", "quadrupole_coupling_size_MHz": 6.3, "highest_NQR_line_MHz": 1.76}, "O8": {"Vzz_1e21_V_per_m2": 10.1, "asymmetry": 0.75, "Vzz_axis": "at 26° to its shortest bond (to P)", "isotope": "17O", "quadrupole_coupling_size_MHz": 6.26, "highest_NQR_line_MHz": 1.73}}}, "structure": {"cell": {"a": 7.63, "b": 14.351, "c": 14.378}, "sites": [["Cs", "4a", 0, 0.0726, 0], ["Cs", "4a", 0, 0.2183, 0.2662], ["Pd", "4a", 0, 0.1062, 0.6903], ["Pd", "4a", 0, 0.3681, 0.6616], ["Pd", "4a", 0, 0.3792, 0.9275], ["P", "8b", 0.1864, 0.2119, 0.5389], ["P", "8b", 0.1866, 0.4877, 0.2958], ["O", "4a", 0, 0.218, 0.4854], ["O", "4a", 0, 0.4359, 0.2843], ["O", "8b", 0.1799, 0.0904, 0.7911], ["O", "8b", 0.1795, 0.2827, 0.9616], ["O", "8b", 0.1893, 0.1204, 0.5928], ["O", "8b", 0.1911, 0.4699, 0.8934], ["O", "8b", 0.1995, 0.2987, 0.6002], ["O", "8b", 0.2019, 0.4411, 0.7176]], "relaxed_in": "r²SCAN", "starting_structure": "a measured one from the Crystallography Open Database"}, "ground_state": {"method": "r²SCAN", "program": "dft", "energy_above_hull_meV_per_atom": 0, "magnetic_order": "none"}, "notes_on_the_results": {"notes": ["In 10²¹ V/m², Vzz comes out as −19.2 (asymmetry 0.02) at Pd1, −25.8 (asymmetry 0.13) at Pd2 and −21.0 (asymmetry 0.02) at Pd3. That isn't given as a value, since it's what is left of large parts that cancel, on which our codes have disagreed.", "By Löwdin's projections, O1's p orbital along the axis of Vzz holds 1.49 electrons, and the two across it 1.79 each on average; O2's p orbital along the axis of Vzz holds 1.49 electrons, and the two across it 1.79 each on average; O7's p orbital along the axis of Vzz holds 1.52 electrons, and the two across it 1.76 each on average. These counts move charge from anions to cations, so they compare only between sites with like neighbours, and to about 0.03 electron. In our tests such counts followed large changes of a gradient, but not always those of about 10%.", "Where the asymmetry is near 1, Vzz's sign and axis say little."]}, "run_times": {"this_property": ["r²SCAN single point with electric field gradients (46 atoms, 48 k-points): 29 s on 16 vCPUs (AMD EPYC).", "r²SCAN single point (46 atoms, 48 k-points): 50 s on 16 vCPUs (AMD EPYC).", "Together these used 21 vCPU-minutes."]}}